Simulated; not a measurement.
{"formula": "Zr2NiPdCu2Ga2", "space_group": "P-4m2", "property": "orbital make-up of the electronic states", "method": {"name": "r²SCAN, with Löwdin's projections of the states", "program": "our DFT code", "known_error": "In our tests on 61 crystals, our DFT code and VASP agreed within 0.05 eV on a centre and 1 point on a share nine times in ten, but another choice of orbitals often changes a share by 10 to 60% of itself, and typically moves a centre by 0.1 eV, or by 0.3 for an early metal's d and 0.7 for a metal's p."}, "notes": ["Our DFT code projects the states on free atoms' orbitals, made orthogonal by Löwdin's method, and our own script averages over energy, so counts and shares are approximate.", "A shell's centre is the mean energy of the middle 80% of its filled states, over all its element's atoms, and its marks are the means around their 10% and 90% points. Its count includes its share of the bonds, so a formally empty shell has one too.", "Energies are from the Fermi level, and states are counted down to −12 eV, or −17 for Zr 4d, Ga 4s and Ga 4p. A shell may have gaps between its marks, so its centre is a mean and needn't be a level. Weight in a distant band can pull a mark far out, and the centre too.", "Densities of states are of both spins, and are converged to about 5%, except beside narrow peaks and in dips. Those at the Fermi level are averaged over about 0.1 eV, so beside a steep edge they take in its tail.", "The rest of the states lies in shells that aren't named, such as most elements' outer s, or in no orbital, as between the atoms. Most metals' empty p shells aren't projected on, so their neighbours' counts and shares take in part of that weight."], "values": {"filled_shells": {"Zr 4d": {"electrons_per_atom": 3.2, "centre_eV": -2.62, "lower_mark_eV": -5.8, "upper_mark_eV": -0.4}, "Ni 3d": {"electrons_per_atom": 8.8, "centre_eV": -1.93, "lower_mark_eV": -3.1, "upper_mark_eV": -0.8}, "Pd 4d": {"electrons_per_atom": 9.2, "centre_eV": -3.73, "lower_mark_eV": -5.1, "upper_mark_eV": -2.1}, "Cu 3d": {"electrons_per_atom": 9.7, "centre_eV": -3.41, "lower_mark_eV": -4.3, "upper_mark_eV": -2.3}, "Ga 4s": {"electrons_per_atom": 1.2, "centre_eV": -7.17, "lower_mark_eV": -8.6, "upper_mark_eV": -2.6}, "Ga 4p": {"electrons_per_atom": 2.7, "centre_eV": -3.13, "lower_mark_eV": -5.6, "upper_mark_eV": -0.6}}, "states_at_the_fermi_level_per_eV_per_atom": 0.34, "mean_states_per_eV_per_atom_in_ranges_from_the_fermi_level": {"−1.5 to 0 eV": 0.66, "−0.3 to 0 eV": 0.53, "0 to 0.3 eV": 0.24, "0 to 1.5 eV": 0.28}, "shares_at_the_fermi_level_percent": {"Zr 4d": 45, "Ga 4p": 17, "Ni 3d": 15, "Cu 3d": 9, "Pd 4d": 6, "Ga 4s": 1, "the rest": 8}, "states_at_the_fermi_level_per_eV_per_atom_of_its_element": {"Zr 4d": 0.61, "Ni 3d": 0.41, "Pd 4d": 0.15, "Cu 3d": 0.13, "Ga 4s": 0.012, "Ga 4p": 0.23}}, "structure": {"cell": {"a": 4.361, "c": 6.307}, "sites": [["Zr", "2g", 0, 0.5, 0.2378], ["Ni", "1a", 0, 0, 0], ["Pd", "1c", 0.5, 0.5, 0.5], ["Cu", "1b", 0.5, 0.5, 0], ["Cu", "1d", 0, 0, 0.5], ["Ga", "2g", 0, 0.5, 0.7585]], "relaxed_in": "r²SCAN", "starting_structure": "a calculated one from the Open Quantum Materials Database"}, "ground_state": {"method": "r²SCAN", "program": "our DFT code", "energy_above_hull_meV_per_atom": 70, "magnetic_order": "none"}, "notes_on_the_results": {"notes": ["Within 1.5 eV of the Fermi level the density of states, per eV and atom and averaged over about 0.1 eV, is highest (0.77) at −0.95 eV. Within 1.5 eV of the Fermi level it is lowest (0.18) at +0.35 eV."]}, "run_times": {"this_property": ["Our DFT code, r²SCAN single point with density of states (8 atoms, 384 k-points, 2,475-point k-mesh for the density of states): 29 s on 16 vCPUs (AMD EPYC)."]}}